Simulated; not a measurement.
{"formula": "ScMnP", "space_group": "Pnma", "property": "orbital make-up of the electronic states", "method": {"name": "r²SCAN, with Löwdin's projections of the states", "program": "our DFT code", "known_error": "In our tests on 61 crystals, our DFT code and VASP agreed within 0.05 eV on a centre and 1 point on a share nine times in ten, but another choice of orbitals often changes a share by 10 to 60% of itself, and typically moves a centre by 0.1 eV, or by 0.3 for an early metal's d and 0.7 for a metal's p."}, "notes": ["Our DFT code projects the states on free atoms' orbitals, made orthogonal by Löwdin's method, and our own script averages over energy, so counts and shares are approximate.", "A shell's centre is the mean energy of the middle 80% of its filled states, over all its element's atoms, and its marks are the means around their 10% and 90% points. Its count includes its share of the bonds, so a formally empty shell has one too.", "Energies are from the Fermi level, and states are counted down to −12 eV, or −17 for Sc 3d and P 3p. A shell may have gaps between its marks, so its centre is a mean and needn't be a level. Weight in a distant band can pull a mark far out, and the centre too.", "Densities of states are of both spins, and are converged to about 5%, except beside narrow peaks and in dips. Those at the Fermi level are averaged over about 0.1 eV, so beside a steep edge they take in its tail.", "The rest of the states lies in shells that aren't named, such as most elements' outer s, or in no orbital, as between the atoms. Most metals' empty p shells aren't projected on, so their neighbours' counts and shares take in part of that weight.", "The d shell of Sc is wide enough to take in part of the neighbours' states, so its weight in the filled states and at the Fermi level can be too high.", "The remaining notes are on the crystal's structure and ground state.", "r²SCAN can give a metal moments that are too large, or that the real one lacks, and can choose the wrong order.", "r²SCAN's large moments on Mn made several metals' volumes over 5% too large in our tests."], "structure": {"cell": {"a": 6.549, "b": 3.723, "c": 7.543}, "sites": [["Sc", "4c", 0.0361, 0.25, 0.1731], ["Mn", "4c", 0.1327, 0.25, 0.5563], ["P", "4c", 0.2572, 0.25, 0.8688]], "relaxed_in": "r²SCAN", "starting_structure": "a calculated one from the Open Quantum Materials Database"}, "values": {"filled_shells": {"Sc 3d": {"electrons_per_atom": 2.1, "centre_eV": -2.4, "lower_mark_eV": -7.2, "upper_mark_eV": -0.6}, "Mn 3d": {"electrons_per_atom": 5.8, "centre_eV": -2.6, "lower_mark_eV": -4.8, "upper_mark_eV": -0.8}, "P 3p": {"electrons_per_atom": 4.1, "centre_eV": -4.38, "lower_mark_eV": -6.1, "upper_mark_eV": -2.0}}, "states_at_the_fermi_level_per_eV_per_atom": 0.26, "mean_states_per_eV_per_atom_in_ranges_from_the_fermi_level": {"−1.5 to 0 eV": 0.69, "−0.3 to 0 eV": 0.22, "0 to 0.3 eV": 0.46, "0 to 1.5 eV": 0.6}, "shares_at_the_fermi_level_percent": {"Mn 3d": 56, "Sc 3d": 28, "P 3p": 5, "the rest": 11}, "states_at_the_fermi_level_per_eV_per_atom_of_its_element": {"Sc 3d": 0.21, "Mn 3d": 0.43, "P 3p": 0.037}}, "ground_state": {"method": "r²SCAN", "program": "our DFT code", "energy_above_hull_meV_per_atom": 26, "magnetic_order": "ferromagnetic"}, "notes_on_the_results": {"notes": ["Within 1.5 eV of the Fermi level the density of states, per eV and atom and averaged over about 0.1 eV, is highest (1.02) at −0.90 eV. It stays above half of that from −1.63 to −0.48 eV, which reaches beyond those 1.5 eV. Within 1.5 eV of the Fermi level it is lowest (0.21) at −0.10 eV."]}, "run_times": {"this_property": ["Our DFT code, r²SCAN single point with density of states (12 atoms, 300 k-points, 1,620-point k-mesh for the density of states, spin-polarised): 47 s on 16 vCPUs (AMD EPYC)."]}}